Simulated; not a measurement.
{"series": "Al in place of B at the dislocations of BP", "what_changes": "the dislocation", "about": "These values are gathered from the members' own records, and the series may have further members that aren't given here. A pair of members is compared in the methods that have both. The methods disagree on it if two put it in opposite orders, each by more than any stated margin, and it's otherwise too close to tell if one is within that margin. Signs are counted likewise. A percentage is null where the mean size is within the margin. Agreement between methods doesn't show that they're right.", "quantities": [{"quantity": "the binding energy at the best place found, with the Fermi level at mid-gap unless a note says otherwise, in eV (positive for attraction)", "methods_and_checks": ["Plane-wave PAW DFT, on periodic arrays of dislocations 1 to 4 nm apart. r²SCAN relaxed the structures, and the other methods are single points. This kind of calculation missed its small check against measurements. In Si, r²SCAN binds neutral O 44% and neutral B 90% more strongly than measured, and neutral Au 53% more weakly, though measurements average over sites. A weaker check of sites, mostly against images of nitride alloys, passed with 9 of 10: in eight cases in GaN, AlN and diamond (four from one experiment) r²SCAN puts the solute on the observed side of the core, as its size alone would, and in GaN it picks the dislocation that gathers more Al, but not the one that gathers more Mg. Binding energies in other hosts, and the charge levels, are unchecked."], "members": [{"member": "30° Shockley partial (B core)", "r²SCAN": 0.94, "HSE06": 0.95, "dielectric-dependent r²SCAN hybrid": 0.96}, {"member": "30° Shockley partial (P core)", "r²SCAN": 1.04, "HSE06": 1.06, "dielectric-dependent r²SCAN hybrid": 1.06}], "agreement": {"margin": 0.03, "all methods": {"on_each_member's_sign": {"agree": 2, "disagree": 0}, "on_each_pair's_order": {"agree": 1, "disagree": 0}}, "HSE06 against r²SCAN": {"on_each_member's_sign": {"agree": 2, "disagree": 0}, "on_each_pair's_order": {"agree": 1, "disagree": 0}, "mean_difference": 0.015, "mean_absolute_difference_as_percent_of_the_mean_size": 1.5, "mean_absolute_difference_in_changes_between_members_as_percent_of_their_mean_size": 10.0}, "dielectric-dependent r²SCAN hybrid against r²SCAN": {"on_each_member's_sign": {"agree": 2, "disagree": 0}, "on_each_pair's_order": {"agree": 1, "disagree": 0}, "mean_difference": 0.02, "mean_absolute_difference_as_percent_of_the_mean_size": 2.0, "mean_absolute_difference_in_changes_between_members_as_percent_of_their_mean_size": 0.0}}}]}